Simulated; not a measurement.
{"formula": "Cu2HgSiTeS3", "space_group": "Cm", "property": "surface energy and band edges", "of": {"face": "(1 1 -1)", "terminations": ["half a plane of Hg, with S at 0.80 Å beneath it as cut", "half a plane of Hg, with S at 0.72 Å beneath it as cut"]}, "method": {"name": "r²SCAN on a slab, with HSE06 for the band edges that are marked so", "program": "dft", "known_error": "In our tests on ten faces, ionisation energies were on average 0.4 eV off in HSE06 and 0.8 in r²SCAN, and up to 1.1 and 1.7 too low (MgO), and seven faces' affinities 0.3 and 0.4 eV off on average, and up to 0.9 and 1.2; the surface energy is untested."}, "notes": ["The band edges given are the crystal's own.", "The surface stress is rough: in our test on one face of a metal, it went from 0.8 to 1.9 N/m with the mesh and the thickness.", "The cut leaves half of one plane on each side, and a face that ends in a whole plane can have very different values.", "The cut breaks 5.8 Cu–S (2.31 to 2.33 Å), 4.4 Hg–S (2.55 to 2.68 Å) and 1.5 Hg–Te (2.72 Å) bonds per nm², for the two new faces together.", "The slab's two sides differ, so its energy and stress are their means, and any pair of numbers is in the order of the terminations.", "The slab is bare and stoichiometric. A learned potential (PET-OMat) chose its cut and starting positions, from which r²SCAN relaxed it, with its middle held. A reconstruction may have been missed.", "The values leave out spin–orbit coupling.", "The remaining notes are on the crystal's structure and ground state.", "r²SCAN puts Cu's and Ag's filled d levels too high, so such a compound's gap is typically 0.6 to 1.1 eV too narrow, and can close."], "caution": "Some of these results are doubtful; see the notes after them.", "values": {"mean_surface_energy_J_per_m2": 0.39, "ionisation_energy_eV": [4.82, 5.69], "electron_affinity_eV": [4.3, 5.17], "ionisation_energy_hse06_eV": [5.29, 6.1], "electron_affinity_hse06_eV": [4.08, 4.89], "work_function_eV": [4.76, 5.63], "mean_tensile_surface_stress_averaged_over_directions_N_per_m": 0.0, "outer_atoms_move_out_from_slab_middle_A": [{"Hg": -0.88}, {"Hg": 0.89}]}, "structure": {"cell": {"a": 8.026, "b": 7.975, "c": 6.559, "beta": 125.86}, "sites": [["Cu", "4b", 0, 0.2242, 0], ["Hg", "2a", 0.4974, 0, 0.4831], ["Si", "2a", 0.9566, 0, 0.454], ["Te", "2a", 0.341, 0, 0.7563], ["S", "2a", 0.8876, 0, 0.7272], ["S", "4b", 0.348, 0.2834, 0.2122]], "relaxed_in": "r²SCAN", "starting_structure": "a calculated one from the Open Quantum Materials Database", "slab": {"atoms": 80, "thickness_A": 24.7, "surface_cell": {"a": 6.65, "b": 10.55, "gamma": 101.3}}}, "ground_state": {"method": "r²SCAN", "program": "dft", "energy_above_hull_meV_per_atom": 91, "magnetic_order": "none"}, "notes_on_the_results": {"notes": ["Relaxing moves Hg atoms by up to 2.7 Å, so the values are of a face that has rearranged, and may no longer end as it was cut.", "The slab has no gap, because its faces have states of their own or charge passes between them. Moments or a larger reconstruction could open a gap and lower the energy.", "HSE06 was run on a mesh that is coarse for a slab with no gap, so its band edges are less sure.", "Another cut of this face, which the learned potential puts about as low or lower, wasn't calculated to the end or failed a check."]}, "run_times": {"this_property": ["The learned potential PET-OMat, first guess at the structure, which DFT may not use (8 atoms): 11 s on 4 vCPUs (AMD EPYC).", "The learned potential PET-OMat, screening and relaxations of candidate slabs, 4 runs (at most 128 atoms): from 65 s (1 face) to 7.2 min (13 faces) on 16 vCPUs (AMD EPYC), summing to 12 min.", "r²SCAN single point, 25 runs: from 20 s (16 atoms, 105 k-points) to 5.9 min (80 atoms, 54 k-points, cell with vacuum) on 16 vCPUs (AMD EPYC), summing to 39 min.", "r²SCAN single point, 5 runs: from 18 s to 32 s (both of those: 8 atoms, 175 k-points) on 4 vCPUs (AMD EPYC), summing to 2.2 min.", "r²SCAN relaxation in a fixed cell, 7 runs (cell with vacuum): from 36 s (24 atoms, 16 k-points, 7 steps) to 6.7 min (80 atoms, 24 k-points, 7 steps) on 16 vCPUs (AMD EPYC), summing to 14 min.", "r²SCAN single point with band energies, 2 runs (cell with vacuum): 71 s (40 atoms, 25 k-points, bands at 20 k-points) and 1.7 min (64 atoms, 15 k-points, bands at 17 k-points) on 16 vCPUs (AMD EPYC).", "r²SCAN single point with band energies, 2 runs (8 atoms, bands at 1 k-point): 12 s (80 k-points) and 15 s (5×5×5 k-mesh) on 4 vCPUs (AMD EPYC).", "HSE06 single point with band energies (8 atoms, 80 k-points, bands at 2 k-points): 18 s on 16 vCPUs (AMD EPYC).", "HSE06 single point, 3 runs (cell with vacuum): from 69 s (24 atoms, 9 k-points) to 5.1 min (48 atoms, 8 k-points) on 16 vCPUs (AMD EPYC), summing to 8.9 min.", "Together these used 21 vCPU-hours.", "These runs were for 6 cuts of its faces together."]}}